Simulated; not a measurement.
{"formula": "BaAu2SnS4", "space_group": "C222_1", "property": "refractive index and optical absorption", "method": {"name": "r²SCAN+rVV10 by independent particles, moved to HSE06's gap, without excitons, local fields, phonons or spin–orbit coupling", "program": "dft", "known_error": "In our tests on 54 crystals with direct gaps over 1.2 eV, it missed the refractive index measured below the gap by 3% on average, while Abbe numbers were about a quarter too high, and absorption near the edge was often only half the measured."}, "notes": ["If p, d or f levels of Au form a band edge, spin–orbit coupling mixes them, which can brighten a weak or forbidden transition, though not one that parity forbids, and can shrink the spread between polarisations.", "The onsets share the error of HSE06's gap. In our tests on 150 semiconductors to which it gave 1 to 4 eV, HSE06 missed the measured gap by 0.3 eV on average, and was up to about 1 eV too narrow in ionic ones.", "Coordinates of k are in the reciprocal axes of the conventional cell."], "caution": "Some of these results are doubtful; see the notes after them.", "structure": {"cell": {"a": 6.709, "b": 10.991, "c": 10.955}, "sites": [["Ba", "4b", 0, 0.2201, 0.25], ["Au", "8c", 0.003, 0.0932, 0.5971], ["Sn", "4a", 0.499, 0, 0], ["S", "8c", 0.2152, 0.3222, 0.0055], ["S", "8c", 0.2137, 0.4885, 0.3202]], "relaxed_in": "r²SCAN+rVV10", "starting_structure": "a calculated one from the Open Quantum Materials Database"}, "values": {"refractive_index_at_long_wavelengths": 2.65, "electronic_permittivity": 7.0, "refractive_index_at_589_nm": 2.97, "refractive_index_at_589_nm_by_polarisation": {"along a": 3.07, "along b": 2.75, "along c": 3.08}, "birefringence_at_long_wavelengths": 0.257, "birefringence_at_589_nm": 0.324, "abbe_number": null, "onset_of_direct_absorption_at_1_per_μm_eV": 1.87, "onset_above_band_gap_eV": 0.39, "onset_of_direct_absorption_at_10_per_μm_eV": 2.75, "direct_absorption_at_589_nm_per_μm": 2.2, "efficiency_of_an_ideal_solar_cell_0.5_μm_thick_by_direct_absorption_percent": 18.3}, "ground_state": {"method": "r²SCAN+rVV10", "program": "dft", "energy_above_hull_meV_per_atom": 0, "magnetic_order": "none"}, "notes_on_the_results": {"notes": ["Every transition is moved up by 0.49 eV, which makes the least direct gap 1.81 eV, as in HSE06. The band gap in HSE06 is 1.48 eV, and without phonons nothing is absorbed between the two.", "The transition across r²SCAN+rVV10's least direct gap, at the zone-boundary point k = (0, 1, 0), is weak: its Kane energy 2|p|²/m is 0.95 eV, as a mean over polarisations (0.00 along a, 0.00 along b and 2.9 along c). The first transition at that point whose mean Kane energy is 1 eV or more lies 1.49 eV higher.", "Some polarisation reaches 1 per μm at 1.82 eV, and at 2.46 eV all of them do, a spread of 0.64 eV. By axis, it is first reached at 2.46 eV along a, 2.44 eV along b and 1.82 eV along c.", "Up to 9 eV, the mean ε₂, smoothed, has peaks of 7.4 at 3.9 eV and 7.6 at 5.7 eV.", "Light of 589 nm lies above the direct gap, so the index there is the real part of a complex one, which we haven't tested and which can change fast with the wavelength. The mean index rises by 0.2026 from 656 to 486 nm, for an Abbe number of 9.7, which doesn't count, since the crystal absorbs at or near those wavelengths.", "Sunlight (AM1.5G) offers 29.8 mA/cm² above the band gap of 1.48 eV, of which a film 500 nm thick on a mirror, with no reflection at its front, absorbs 17.0 by direct transitions. With only the radiative loss of a perfect absorber with that gap, a film's efficiency would be 18.3%. With so indirect a gap a real film also absorbs with a phonon's help, as silicon does, and could be far more efficient.", "Spin–orbit coupling, which is left out, narrows the least direct gap by 0.07 eV, and may move the onsets by as much.", "The remaining notes are on the crystal's structure and ground state.", "At its size, the gap in r²SCAN+rVV10 is typically 20 to 40% too narrow, by our tests, and can be under half the real one."]}, "run_times": {"this_property": ["HSE06 single point with band energies (16 atoms, 63 k-points, bands at 2 k-points): 44 s on 32 vCPUs (AMD EPYC).", "r²SCAN+rVV10 single point with independent-particle optics, 2 runs (16 atoms, 96 k-points): 44 s (1 k-point for the optics, 35 empty bands) and 3.3 min (84 empty bands) on 16 vCPUs (AMD EPYC).", "Together these used 88 vCPU-minutes."]}}